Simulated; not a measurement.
{"formula": "K2LiGaSb2", "space_group": "Ibam", "property": "electric field gradients and quadrupole couplings", "method": {"name": "r²SCAN+rVV10", "program": "dft", "known_error": "In our tests on 74 crystals, 83 quadrupole couplings of various elements lay typically 10% from the measured ones, and within 25% four times in five, though small ones can be far off."}, "notes": ["The gradients are for atoms at rest. Vzz is the tensor's principal value of largest size. A coupling is the size of eQVzz/h, for the isotope's tabulated quadrupole moment Q (Stone, IAEA, INDC(NDS)-0833, 2021).", "Spin–orbit coupling is left out, which can move the gradients at and beside Sb. In our tests it moved some heavy elements' by next to nothing, and Bi's in Bi₂Se₃ by over half.", "The remaining notes are on the crystal's structure and ground state.", "Without spin–orbit coupling, a narrow gap in r²SCAN+rVV10 of a compound of Sb, Te, Hg or Tl can be too wide as well as too narrow.", "With spin–orbit coupling a gap in r²SCAN+rVV10 is usually too narrow, so it needn't be nearer the real one than the gap without."], "structure": {"cell": {"a": 6.67, "b": 15.668, "c": 6.783}, "sites": [["K", "8j", 0.2369, 0.1688, 0], ["Li", "4a", 0, 0, 0.25], ["Ga", "4b", 0.5, 0, 0.25], ["Sb", "8j", 0.2277, 0.4031, 0]], "relaxed_in": "r²SCAN+rVV10", "starting_structure": "a calculated one from the Open Quantum Materials Database"}, "values": {"sites": {"K": {"Vzz_1e21_V_per_m2": -0.9, "asymmetry": 0.4, "isotope": "39K", "quadrupole_coupling_size_MHz": 1.32, "highest_NQR_line_MHz": 0.676}, "Li": {"Vzz_1e21_V_per_m2": -0.073, "asymmetry": 0.77, "isotope": "7Li", "quadrupole_coupling_size_MHz": 0.07, "highest_NQR_line_MHz": 0.039}, "Ga": {"Vzz_1e21_V_per_m2": 1.31, "asymmetry": 0.32, "isotope": "69Ga", "quadrupole_coupling_size_MHz": 5.41, "highest_NQR_line_MHz": 2.75}, "Sb": {"Vzz_1e21_V_per_m2": -22.5, "asymmetry": 0.15, "Vzz_axis": "at 88° to its shortest bond (to Ga)", "isotope": "121Sb", "quadrupole_coupling_size_MHz": 296, "highest_NQR_line_MHz": 88.4}}}, "ground_state": {"method": "r²SCAN+rVV10", "program": "dft", "energy_above_hull_meV_per_atom": 0, "magnetic_order": "none"}, "notes_on_the_results": {"notes": ["Among the atoms of Sb, Vzz lies along 2 different directions.", "By Löwdin's projections, Sb's p orbital along the axis of Vzz holds 1.65 electrons, and the two across it 1.27 each on average. These counts move charge from anions to cations, so they compare only between sites with like neighbours, and to about 0.03 electron. In our tests such counts followed large changes of a gradient, but not always those of about 10%."]}, "run_times": {"this_property": ["r²SCAN+rVV10 single point with electric field gradients (12 atoms, 120 k-points): 24 s on 4 vCPUs (Intel Xeon).", "r²SCAN+rVV10 single point (12 atoms, 120 k-points): 35 s on 4 vCPUs (Intel Xeon).", "Together these used 3.9 vCPU-minutes."]}}